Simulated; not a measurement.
{"formula": "ScInSnF6", "space_group": "P3m1", "property": "Seebeck coefficient against doping and temperature", "of": {"carriers": "holes"}, "method": {"name": "Boltzmann equation at a constant relaxation time, on r²SCAN's bands with spin–orbit coupling and without rVV10", "program": "The DFT code and BoltzTraP2 26.3.1", "known_error": "In our only tests with gaps over 1 eV in r²SCAN, on three oxides and TiCoSb, whose gaps reach 2.2 eV, it fell short of all 14 measured coefficients, typically by a third."}, "notes": ["BoltzTraP2 interpolated the bands from 170 k-points that symmetry leaves distinct, and misses further points near the edges by about 1 meV.", "Each mass is that of one parabolic band with as many holes and the same conductivity or Seebeck coefficient.", "The values without an axis are for grains of all orientations side by side.", "While one sign of carrier conducts, the coefficient depends on how the relaxation time changes with energy, and not on its length. The second set of values has scattering in proportion to the density of states, which in doped crystals missed measurements by more, nearly always falling short, and sometimes had the wrong sign.", "Doping only moves the Fermi level in the static crystal's bands, which is crude at 10²¹ per cm³. Phonon drag and polarons are left out, and whether the crystal can be so doped or so heated isn't calculated.", "The remaining notes are on the crystal's structure and ground state.", "The gap of a halide in r²SCAN+rVV10 is typically 25 to 35% too narrow, by our tests.", "With spin–orbit coupling a gap in r²SCAN+rVV10 is usually too narrow, so it needn't be nearer the real one than the gap without."], "caution": "Some of these results are doubtful; see the notes after them.", "structure": {"cell": {"a": 5.982, "c": 4.807}, "sites": [["Sc", "1a", 0, 0, 0], ["In", "1b", "1/3", "2/3", 0.4443], ["Sn", "1c", "2/3", "1/3", 0.9313], ["F", "3d", 0.1602, 0.8398, 0.7777], ["F", "3d", 0.8257, 0.1743, 0.2154]], "relaxed_in": "r²SCAN+rVV10", "starting_structure": "a calculated one from the Alexandria database"}, "values": {"net_doping_per_cm3": [1e+18, 1e+19, 1e+20, 1e+21], "seebeck_coefficient_microvolt_per_K": {"300 K": [742, 543, 346, 154], "600 K": [793, 595, 396, 196], "900 K": [810, 611, 412, 210]}, "seebeck_coefficient_with_scattering_by_density_of_states_microvolt_per_K": {"300 K": [696, 498, 303, 129], "600 K": [776, 577, 379, 185], "900 K": [806, 607, 409, 210]}, "seebeck_coefficient_by_axis_microvolt_per_K": {"a": {"300 K": [736, 537, 340, 150], "600 K": [794, 596, 397, 199], "900 K": [813, 615, 416, 215]}, "c": {"300 K": [749, 551, 353, 159], "600 K": [792, 594, 395, 194], "900 K": [805, 607, 408, 205]}}, "conductivity_over_relaxation_time_1e18_per_ohm_m_s": {"300 K": [0.0045, 0.045, 0.44, 4.0], "600 K": [0.0033, 0.033, 0.33, 3.1], "900 K": [0.0026, 0.026, 0.25, 2.4]}, "conductivity_over_relaxation_time_by_axis_1e18_per_ohm_m_s": {"a": {"300 K": [0.0037, 0.037, 0.37, 3.2], "600 K": [0.0027, 0.027, 0.27, 2.5], "900 K": [0.0021, 0.021, 0.21, 2.0]}, "c": {"300 K": [0.006, 0.06, 0.59, 5.6], "600 K": [0.0045, 0.045, 0.45, 4.2], "900 K": [0.0035, 0.035, 0.35, 3.2]}}, "fermi_level_below_the_valence_band_top_eV": {"300 K": [-0.16, -0.1, -0.04, 0.03], "600 K": [-0.38, -0.26, -0.14, -0.01], "900 K": [-0.61, -0.43, -0.25, -0.07]}, "conductivity_mass_in_electron_masses": {"300 K": [6.3, 6.3, 6.4, 7.0], "600 K": [8.5, 8.5, 8.6, 9.2], "900 K": [11, 11, 11, 12]}, "seebeck_mass_in_electron_masses": {"300 K": [6.8, 6.8, 6.8, 6.4], "600 K": [5.1, 5.1, 5.1, 4.7], "900 K": [3.9, 3.9, 3.8, 3.5]}, "highest_power_factor_over_relaxation_time_1e10_W_per_m_K2_s": {"300 K": 9.7, "600 K": 12, "900 K": 11}, "doping_at_that_power_factor_per_cm3": {"300 K": 8e+20, "600 K": 1e+21, "900 K": 1e+21}, "seebeck_coefficient_at_that_power_factor_microvolt_per_K": {"300 K": 176, "600 K": 196, "900 K": 210}, "gap_of_these_bands_eV": 3.38}, "ground_state": {"method": "r²SCAN+rVV10", "program": "dft", "energy_above_hull_meV_per_atom": 104, "magnetic_order": "none"}, "notes_on_the_results": {"notes": ["The holes are so heavy that they may hop rather than move in bands, which the calculation assumes.", "The bands have a gap of 3.38 eV, against a gap of 3.49 eV without spin–orbit coupling.", "Within 0.3 eV of their top, the valence bands have maxima at H (2 valleys). Valleys with a barrier of under 15 meV between them count as one.", "The highest power factor is sought among the dopings of 10¹⁷ to 10²¹ per cm³ that give the coefficient the carriers' own sign, and leave the Fermi level within 0.5 eV of the gap. At 600 and 900 K it is still rising at one of those limits.", "The remaining notes are on the crystal's structure and ground state.", "The crystal's relaxation began in space group P3 with 9 atoms in the primitive cell, and ended within 0.03 Å of the higher symmetry of space group P3m1."]}, "run_times": {"this_property": ["r²SCAN single point, 2 runs (9 atoms): 8 s (80 k-points) and 15 s (324 k-points) on 4 vCPUs (AMD EPYC).", "r²SCAN single point with band energies, 2 runs (9 atoms, 80 k-points): 10 s (bands at 29 k-points) and 17 s (bands at 76 k-points) on 4 vCPUs (AMD EPYC).", "r²SCAN+SOC single point with band energies, 2 runs (9 atoms, 80 k-points): 6 s (bands at 58 k-points) and 28 s (bands at 152 k-points) on 16 vCPUs.", "BoltzTraP2, band interpolation and Boltzmann transport (9 atoms, 14 bands, 170 irreducible k-points): 4 s on 4 vCPUs (AMD EPYC).", "BoltzTraP2, band interpolation and search for valleys (9 atoms, 14 bands, 170 irreducible k-points): 1 s on 4 vCPUs (AMD EPYC).", "Together these used 13 vCPU-minutes."]}}